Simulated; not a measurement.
{"formula": "Ag2WO4", "space_group": "Pnnm", "property": "the optical frequencies, with the atoms that move in each", "method": {"name": "lattice dynamics at Γ, starting from the crystal as relaxed in MS2", "program": "VASP 6.6.1", "run_in": "MS2", "as_run": ["VASP calculated the vibrations at Γ from displacements in MS2, for the relaxed crystal."], "in_general": "The harmonic frequencies at the zone centre of the primitive cell are calculated in the ground state's own method and magnetic order, for a metal or an insulator. They leave out the longitudinal shift, anharmonicity and the rest of the zone, so they can't show that a crystal is stable. Against 15 or more crystals' measurements, r²SCAN's and HSE06's highest frequency was typically 2 or 3% off, more if soft. Our DFT code gives the force constants, or VASP the forces on displaced atoms, from which our own scripts take them. The scripts impose the crystal's symmetry and the acoustic sum rule, and find the modes."}, "notes": ["VASP calculated the vibrations at Γ from displacements in MS2, for the relaxed crystal."], "caution": "Some of these results are doubtful; see the notes after them.", "structure": {"cell": {"a": 5.764, "b": 11.065, "c": 11.823}, "sites": [["Ag", "2a", 0, 0, 0], ["Ag", "2c", 0, 0.5, 0], ["Ag", "4e", 0, 0, 0.3733], ["Ag", "8h", 0.038, 0.2369, 0.1815], ["W", "4f", 0, 0.5, 0.3496], ["W", "4g", 0.4366, 0.7547, 0], ["O", "4g", 0.1584, 0.6747, 0], ["O", "4g", 0.3607, 0.0929, 0], ["O", "8h", 0.0981, 0.8095, 0.3821], ["O", "8h", 0.1878, 0.58, 0.2562], ["O", "8h", 0.216, 0.3752, 0.3863]], "relaxed_in": "MS2", "starting_structure": "a calculated one from the Materials Project"}, "values": {"lowest_optical_vibration_at_Γ_in_cm⁻¹": 14, "highest_vibration_at_Γ_without_the_longitudinal_shift_in_cm⁻¹": 873}, "notes_on_the_results": {"notes": ["Optical vibrations at Γ in cm⁻¹, each with the element that has the largest share of its kinetic energy: 14 (60% Ag), 15 (82% Ag), 27 (59% Ag), 29 (85% Ag), 30 (86% Ag), 32 (93% Ag), 34 (96% Ag), 34 (84% Ag), 34 (62% Ag), 36 (73% Ag), 40 (40% W), 40 (97% Ag), 42 (91% Ag), 42 (84% Ag), 45 (78% Ag), 45 (99% Ag), 46 (87% Ag), 46 (92% Ag), 47 (97% Ag), 48 (88% Ag), 48 (45% Ag), 51 (71% Ag), 52 (97% Ag), 53 (97% Ag), 54 (43% W), 56 (53% Ag), 57 (36% O), 61 (81% Ag), 62 (61% Ag), 63 (78% Ag), 65 (85% Ag), 66 (60% Ag), 67 (97% Ag), 68 (98% Ag), 72 (90% Ag), 74 (51% W), 75 (90% Ag), 75 (95% Ag), 78 (55% Ag), 78 (79% Ag), 78 (50% Ag), 80 (59% W), 81 (74% Ag), 87 (57% Ag), 88 (98% Ag), 92 (46% Ag), 92 (74% Ag), 94 (96% Ag), 101 (97% Ag), 104 (51% Ag), 104 (49% Ag), 111 (74% W), 114 (40% W), 115 (65% Ag), 117 (68% Ag), 117 (66% Ag), 119 (40% O), 119 (46% W), 120 (72% W), 123 (42% W), 125 (59% W), 137 (58% Ag), 141 (65% Ag), 146 (74% O), 154 (86% O), 158 (87% O), 159 (61% Ag), 162 (58% Ag), 172 (84% O), 178 (48% O), 178 (52% O), 178 (75% W), 180 (69% O), 181 (77% W), 183 (94% O), 184 (78% O), 193 (60% W), 199 (52% W), 201 (48% W), 202 (51% O), 206 (75% O), 213 (98% O), 215 (86% O), 216 (74% O), 217 (87% O), 226 (96% O), 245 (89% O), 246 (78% O), 250 (97% O), 251 (89% O), 255 (68% O), 263 (89% O), 265 (78% O), 284 (97% O), 285 (96% O), 294 (99% O), 295 (97% O), 296 (83% O), 298 (93% O), 300 (98% O), 302 (85% O), 322 (99% O), 323 (92% O), 325 (94% O), 328 (89% O), 328 (93% O), 334 (84% O), 334 (85% O), 344 (96% O), 347 (98% O), 349 (96% O), 356 (93% O), 356 (96% O), 357 (93% O), 358 (99% O), 383 (88% O), 385 (96% O), 390 (96% O), 391 (89% O), 392 (97% O), 395 (98% O), 398 (97% O), 407 (97% O), 420 (90% O), 423 (90% O), 443 (94% O), 448 (94% O), 486 (99% O), 486 (99% O), 492 (100% O), 495 (100% O), 495 (99% O), 497 (99% O), 558 (95% O), 568 (95% O), 580 (96% O), 581 (94% O), 588 (94% O), 598 (97% O), 628 (96% O), 635 (95% O), 654 (95% O), 655 (94% O), 660 (95% O), 671 (93% O), 692 (92% O), 701 (92% O), 702 (92% O), 703 (91% O), 705 (93% O), 710 (90% O), 712 (94% O), 730 (90% O), 778 (91% O), 782 (90% O), 798 (91% O), 803 (89% O), 815 (98% O), 816 (99% O), 819 (98% O), 821 (98% O), 855 (97% O), 858 (97% O), 869 (96% O), 873 (96% O). In a polar crystal these are the transverse frequencies.", "The lowest frequency is too near zero to tell whether the crystal would distort, since for such a vibration a real one under 20 cm⁻¹ can't be told from an imaginary one.", "Each element's frequency in cm⁻¹, if one of its atoms moved in every primitive cell, all in step, with the other atoms held, as a root mean square over sites and directions: Ag 96, W 250 and O 481. The root mean square of all the frequencies at Γ, with the three acoustic ones as zero, is 379 cm⁻¹."], "on_the_method": {"caveats": ["The lowest frequency is too near zero to tell whether the crystal would distort, since for such a vibration a real one under 20 cm⁻¹ can't be told from an imaginary one."]}}, "run_times": {"this_calculation": ["VASP, MS2 forces in one displaced cell for Γ phonons, 90 runs (56 atoms, 24 k-points): 36 min to 2.3 h each on 16 vCPUs, summing to 89 h."]}}